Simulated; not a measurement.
{"formula": "RbKCuBr4", "space_group": "P2_1/m", "property": "refractive index and optical absorption", "method": {"name": "r²SCAN+rVV10 by independent particles, moved to HSE06's gap, without excitons, local fields, phonons or spin–orbit coupling", "program": "dft", "known_error": "We have no test on magnets, and in our tests on 54 other crystals with direct gaps over 1.2 eV, it missed the refractive index measured below the gap by 3% on average."}, "notes": ["The onsets share the error of HSE06's gap. In our tests on 44 magnetic insulators of 3d metals, HSE06 missed the measured gap, mostly an edge of absorption, by 0.7 eV on average, and was usually too wide.", "The remaining notes are on the crystal's structure and ground state.", "Without a U, the gap in r²SCAN+rVV10 of a compound with moments on an open d shell can be several times too narrow.", "r²SCAN+rVV10 can choose the wrong magnetic order, or give one to a crystal that really has none."], "caution": "Some of these results are doubtful; see the notes after them.", "values": {"refractive_index_at_long_wavelengths": 2.0, "electronic_permittivity": 4.01, "refractive_index_at_589_nm": 2.31, "refractive_index_at_589_nm_by_polarisation": {"nearly perpendicular to the ab plane": 1.8, "at 6° from a": 1.81, "at 6° from b": 3.07}, "birefringence_at_long_wavelengths": 0.555, "birefringence_at_589_nm": 1.27, "abbe_number": null, "onset_of_direct_absorption_at_1_per_μm_eV": 1.85, "onset_above_band_gap_eV": 0.02, "onset_of_direct_absorption_at_10_per_μm_eV": 1.9, "direct_absorption_at_589_nm_per_μm": 6.3, "efficiency_of_an_ideal_solar_cell_0.5_μm_thick_by_direct_absorption_percent": 25.6}, "structure": {"cell": {"a": 7.187, "b": 6.85, "c": 9.524, "beta": 108.94}, "sites": [["Rb", "2e", 0.1992, 0.25, 0.416], ["K", "2e", 0.2735, 0.25, 0.9539], ["Cu", "2e", 0.7036, 0.25, 0.7955], ["Br", "2e", 0.8816, 0.25, 0.0593], ["Br", "2e", 0.9146, 0.25, 0.6431], ["Br", "4f", 0.4741, 0.5058, 0.7351]], "relaxed_in": "r²SCAN+rVV10", "starting_structure": "a calculated one from the Alexandria database"}, "ground_state": {"method": "r²SCAN+rVV10", "program": "dft", "energy_above_hull_meV_per_atom": 28, "magnetic_order": "antiferromagnetic"}, "notes_on_the_results": {"notes": ["Every transition is moved up by 1.48 eV, which makes the least direct gap 1.85 eV, as in HSE06. That is also its band gap, to within 0.02 eV.", "The transition across r²SCAN+rVV10's least direct gap is weak: its Kane energy 2|p|²/m is 0.02 eV, as a mean over polarisations. No transition at that point up to 3.0 eV higher has a mean Kane energy of 1 eV. But absorption is strong just above that gap, so the transition across the least direct gap doesn't describe the edge.", "The polarisations' onsets lie close together: their spread, from where one reaches 1 per μm to where all do, is 0.02 eV.", "Up to 9 eV, the mean ε₂, smoothed by 0.1 eV, has 6 peaks, of which the lowest in energy and the most prominent are 7.7 at 2.5 eV, 1.7 at 3.1 eV, 0.66 at 4.7 eV and 0.65 at 5.6 eV.", "Light of 589 nm lies above the direct gap, so the index there is the real part of a complex one, which we haven't tested and which can change fast with the wavelength. The mean index doesn't rise from 656 nm to 486, where it is 2.77 and 1.71, so it has no Abbe number.", "Sunlight (AM1.5G) offers 18.7 mA/cm² above the band gap of 1.83 eV, of which a film 500 nm thick on a mirror, with no reflection at its front, absorbs 18.1. With only the radiative loss of a perfect absorber with that gap, a film's efficiency would be 25.6%. That is as uncertain as the absorption near the edge.", "The shift exceeds the gap that it corrects, so the strength of the absorption near the edge is uncertain. Where that absorption is strong, the index is uncertain too, even at long wavelengths. In a magnet one shift for all transitions is crude, and those within an ion's own shell, which colour many such crystals, are missing."]}, "run_times": {"this_property": ["HSE06 single point with band energies (28 atoms, 9 k-points, bands at 10 k-points, spin-polarised): 2.4 min on 32 vCPUs (Intel Xeon).", "r²SCAN+rVV10 single point with independent-particle optics (28 atoms, 50 k-points, 283 bands, k·p interpolation between the k-points, spin-polarised): 5.8 min on 16 vCPUs (Intel Xeon).", "r²SCAN+rVV10 single point with independent-particle optics (28 atoms, 50 k-points, 1 k-point for the optics, 37 empty bands, spin-polarised): 3.1 min on 16 vCPUs (Intel Xeon).", "Together these used 3.7 vCPU-hours."]}}